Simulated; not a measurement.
{"formula": "ErCd3", "space_group": "Cmcm", "property": "dilute substitutional solute", "of": {"solute": "Si"}, "method": {"name": "r²SCAN supercell, relaxed in a fixed cell and corrected for its strain", "program": "our DFT code", "known_error": "In pure non-magnetic metals, plain r²SCAN missed 22 measured heats of solution by 0.13 eV on average and up to 0.5, 32 changes of volume by 0.6 Å³ and up to 3.8, with transition metals' the worst, and 18 bindings with a vacancy by 0.07 eV and up to 0.2, and all three heats at saturation were 0.3 to 0.7 eV too high; no compound was checked."}, "notes": ["One atom of Si took the place of one of Cd or Er in a supercell of 48 atoms that repeats every 9.6 Å, and the atoms were relaxed in the fixed cell. Each of three unlike sites was calculated.", "No site between the atoms was calculated. Each cell was relaxed again after the Si had been pushed 0.3 Å off its place, so that no symmetry could hold it. That gained no more than 0.02 eV. A lower form may still have been missed. Zero-point motion and the entropy of vibrations are left out. The 4f electrons of Er are held in the core, so their moments are left out, and their number can't change.", "An element's sites are numbered in the order in which the structure lists them.", "The remaining notes are on the crystal's structure and ground state.", "Er is calculated as trivalent, with its 4f electrons held in the core, so their moment and levels are left out. Its PAW file is pslibrary's, regenerated with an added f projector that was set by agreement with VASP."], "structure": {"cell": {"a": 7.085, "b": 10.733, "c": 4.796}, "sites": [["Er", "4c", 0, 0.1338, 0.25], ["Cd", "4c", 0, 0.6763, 0.25], ["Cd", "8g", 0.215, 0.4053, 0.25]], "relaxed_in": "r²SCAN", "starting_structure": "a calculated one from the Materials Project"}, "values": {"replaces": "Cd", "site": ["Cd", "8g", 0.215, 0.4053, 0.25], "heat_of_solution_from_its_element_eV": 0.03, "chemical_potential_of_the_replaced_atom_for_that_heat_from_its_element_eV": -0.17, "heat_of_solution_at_saturation_eV": 0.85, "change_of_volume_Å3_per_solute_atom": -7.5}, "ground_state": {"method": "r²SCAN", "program": "our DFT code", "energy_above_hull_meV_per_atom": 0, "magnetic_order_without_4f_moments": "none"}, "notes_on_the_results": {"notes": ["Its heat of solution on Cd2 is 0.03 eV, counted from Si (space group Fd-3m). That is for the growth of the host that favours the solute most, with a chemical potential, counted from the element at 0 K, of −0.17 eV for Cd, in equilibrium with solid ErCd₂ from the Materials Project. The heat would be 0.31 eV on Cd1 and 1.35 eV on Er, in the growth that favours each. So those differences needn't be site preferences. The Si prefers the site of Cd2 to that of Er by 1.75 eV where the host is grown poorest in Cd, and the site of Cd2 to that of Er by 1.18 eV where it is poorest in Er. At saturation the heat on Cd2 is 0.85 eV, with chemical potentials, counted from the elements at 0 K, of −0.67 eV for Si and −0.03 eV for Cd, in equilibrium with solid ErCd₅ (structure by analogy) and solid Er₂CdSi₂ (structure by analogy). That heat depends on how stable solid ErCd₅ and solid Er₂CdSi₂ really are, for which only a predicted structure was used. The higher the heat at saturation, the less dissolves.", "With the Si on Cd2, relaxing moves the nearest atoms: 7 Cd by between 0.04 Å inwards and 0.12 Å outwards; 4 Er by 0.16 Å inwards on average. The Si ends 0.11 Å off the site, and as nearest neighbours has 7 Cd at 2.95 to 3.37 Å and 4 Er at 2.97 to 3.08 Å. By the cell's stress and the host's bulk modulus, each atom of Si would shrink the crystal by 7.5 Å³, or 33% of a mean atom's volume. This state has no moments, and no run started with one on the solute.", "On Cd1 the Si would change the volume by −6.6 Å³, and has 4 Er at 2.93 to 3.51 Å and 8 Cd at 2.97 to 3.29 Å. On Er it would change the volume by −0.1 Å³, ends 1.01 Å off the site, and has 6 Cd at 2.65 to 2.96 Å and 2 Er at 3.03 Å."]}, "run_times": {"this_property": ["Choice of a supercell: 3 s on 16 vCPUs (AMD EPYC).", "Our DFT code, r²SCAN single point, 2 runs (8 atoms, 768 k-points): 26 to 52 s each on 4 vCPUs.", "Our DFT code, r²SCAN single point, 4 runs: from 11 s (8 atoms, 768 k-points) to 5.8 min (48 atoms, 128 k-points) on 16 vCPUs (Intel Xeon), summing to 11 min.", "Our DFT code, r²SCAN relaxation in a fixed cell, 9 runs (48 atoms, 16 k-points): from 50 s (4 steps) to 2.5 min (5 steps) on 16 vCPUs (Intel Xeon), summing to 13 min.", "Together these used 6.5 vCPU-hours.", "Its runs, timed or not, include those on the perfect crystal, but not any shared ones behind its elements' energies and its competing phases."]}}